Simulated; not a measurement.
{"formula": "Sc2Pd3Au4", "space_group": "C2/m", "property": "relaxed structure and formation energy", "method": {"name": "r²SCAN", "program": "our DFT code", "known_error": "On alloys and other crystals with few anions or none in our tests, it missed measured formation enthalpies by 0.05 eV per atom and volumes by 1.5% on average. Its competing phases and elements may have used any of our builds. Put on one zero, their energies agreed within 0.13 meV per atom in nine of ten, but about one magnetic run in fifty ended in another state."}, "notes": ["A learned potential took the relaxation's first steps, and DFT finished it. No distortion of lower symmetry was looked for, except any that an order of spins or orbitals brings, so the crystal may be unstable against one.", "The values with spin–orbit coupling rest on a further run, with no atom moved. All the others leave it out. In our tests on six compounds, our DFT code and VASP differed by 0.01 eV per atom on average in the coupling's effect on the formation energy.", "The hull is built from a list of measured and predicted phases of these elements, in the same method. Most of those were relaxed by a learned potential and then loosely by DFT, which in a few left the potential's cell as it was.", "In our tests the cohesive energies of 22 transition metals missed by 0.4 eV per atom on average, and a compound carries its elements' errors in proportion.", "The states at the Fermi level are averaged over about 0.1 eV.", "A label such as Pd1 counts that element's sites, in the structure's order.", "The formation energy is relative to hcp Sc (ferromagnetic in r²SCAN, unlike the real metal; the moments lower that metal by about 40 meV per Sc atom), fcc Pd (ferromagnetic in r²SCAN, unlike the real metal; the moments lower that metal by about 10 meV per Pd atom) and fcc Au.", "Our list of phases has no other structure of this formula, so none was compared."], "values": {"formation_energy_eV_per_atom": -0.704, "energy_above_hull_meV_per_atom": 38, "cohesive_energy_eV_per_atom": 4.49, "band_gap_eV": 0.0, "states_at_fermi_level_per_eV_per_atom": 0.47, "unenhanced_sommerfeld_coefficient_mJ_per_K2_per_mol_of_atoms": 1.1, "density_g_per_cm3": 13.09, "volume_Å3_per_atom": 16.87, "magnetic_order": "none", "formation_energy_with_spin_orbit_eV_per_atom": -0.717, "band_gap_with_spin_orbit_eV": 0.0, "states_at_fermi_level_with_spin_orbit_per_eV_per_atom": 0.45, "dimensions_of_bonding": 3, "is_polar": false, "nearest_neighbours_Å": {"Sc–Pd": 2.79, "Pd–Au": 2.84, "Au–Au": 2.85}, "neighbours": {"Sc": "5 Pd (2 at 2.79, 1 at 2.80 and 2 at 2.91 Å) and 7 Au at 2.87 to 2.94 Å [cuboctahedron]", "Pd1": "8 Au (2 at 2.85, 4 at 2.89 and 2 at 2.92 Å) and 4 Sc at 2.91 Å [cuboctahedron]", "Pd2": "3 Sc (2 at 2.79 and 1 at 2.80 Å), 6 Au (2 at 2.84, 2 at 2.86 and 2 at 2.93 Å) and 3 Pd (1 at 2.91 and 2 at 2.92 Å) [cuboctahedron]", "Au1": "6 Pd at 2.84 to 2.93 Å, 3 Au at 2.87 Å and 3 Sc (2 at 2.87 and 1 at 2.90 Å) [cuboctahedron]", "Au2": "4 Au (2 at 2.85 and 2 at 2.87 Å), 4 Pd (1 at 2.86, 2 at 2.89 and 1 at 2.92 Å) and 4 Sc (1 at 2.91, 1 at 2.93 and 2 at 2.94 Å) [cuboctahedron]"}, "lowest_mixture_of_other_formulas": [{"formula": "ScPd2Au", "space_group": "P4/mmm", "share_of_atoms": 0.533, "formation_energy_eV_per_atom": -0.866, "structure_is_from": "OQMD"}, {"formula": "ScAu4", "space_group": "I4/m", "share_of_atoms": 0.333, "formation_energy_eV_per_atom": -0.582, "structure_is_from": "the Materials Project"}, {"formula": "ScPd3Au2", "space_group": "Cmmm", "share_of_atoms": 0.133, "formation_energy_eV_per_atom": -0.645, "structure_is_from": "Alexandria"}], "energy_above_that_mixture_meV_per_atom": 38}, "structure": {"cell": {"a": 9.283, "b": 4.071, "c": 8.57, "beta": 110.35}, "sites": [["Sc", "4i", 0.3281, 0, 0.7673], ["Pd", "2a", 0, 0, 0], ["Pd", "4i", 0.3332, 0, 0.4431], ["Au", "4i", 0.0047, 0, 0.3344], ["Au", "4i", 0.3349, 0, 0.1098]], "relaxed_in": "r²SCAN", "before_relaxation": {"source": "a calculated one from the Alexandria database", "space_group": "C2/m", "cell": {"a": 9.372, "b": 4.105, "c": 8.657, "beta": 110.62}, "sites": [["Sc", "4i", 0.328, 0, 0.7673], ["Pd", "2a", 0, 0, 0], ["Pd", "4i", 0.3334, 0, 0.4432], ["Au", "4i", 0.005, 0, 0.3343], ["Au", "4i", 0.3351, 0, 0.1102]]}}, "notes_on_the_results": {"notes": ["No lower state came from starting with parallel or opposed spins."]}, "run_times": {"relaxation_and_ground_state": ["The learned potential PET-MAD, first guess at the structure, which DFT may not use (9 atoms): 16 s on 4 vCPUs (AMD EPYC).", "Our DFT code, r²SCAN single point, 3 runs (9 atoms): from 15 s (240 k-points, light settings) to 17 s (72 k-points, spin-polarised) on 4 vCPUs (AMD EPYC), summing to 47 s.", "Our DFT code, r²SCAN single point, 9 runs: from 8 s (9 atoms, 240 k-points, spin-polarised, light settings) to 34 s (18 atoms, 120 k-points, spin-polarised, light settings) on 16 vCPUs, summing to 2.5 min.", "Our DFT code, r²SCAN relaxation (9 atoms, 240 k-points, 5 steps): 12 s on 16 vCPUs (AMD EPYC).", "Our DFT code, r²SCAN single point with band energies (9 atoms, 288 k-points, bands at 432 k-points): 15 s on 16 vCPUs (AMD EPYC).", "Our DFT code, r²SCAN single point with density of states (9 atoms, 144 k-points, 1,152-point k-mesh for the density of states): 17 s on 16 vCPUs (AMD EPYC).", "Our DFT code, r²SCAN+SOC single point with density of states (9 atoms, 144 k-points, 1,152-point k-mesh for the density of states): 44 s on 16 vCPUs (AMD EPYC).", "Together these used 67 vCPU-minutes."]}}